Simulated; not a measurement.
{"material": "amorphous SiO₂/largely crystalline HfO₂ with an oxide layer of 75% Ca and 25% Ra", "family": "dipole layers between amorphous silica and largely crystalline hafnia", "design": {"dopant": "Ca", "codopant": "Ra", "share": 25}, "added_cations_1e14_per_cm2": {"Ca": 5.44, "Ra": 1.81}, "method": "Learned potentials made this structure. NEP89 quenched the two films, and PET-MAD relaxed them, and then, with every mass set to 25 u, melted the middle of the stack at 5000 K, held it at 3200 K for 4.5 ps, cooled it to 1400 K in 9 ps and then to 100 K, and relaxed it. r²SCAN at 500 eV (PAW, Γ point, dipole correction) then relaxed it for up to 12 steps, towards 0.12 eV/Å. Atoms tagged 0 stayed where the potentials put them, and those tagged 2 moved as one body. The undoped stacks' and crystalline oxides' values were calculated beforehand in the DFT code, with the same PAW files. A threshold shift is the vacuum step of a blank, which is the same stack with a layer of HfO₂, less this stack's.", "check_against_measurements": "This method missed its check: for six elements, differences between mean shifts were 0.32 V off, where 0.25 was allowed and predicting no change gives 0.44. That supports a large change's direction, and not its size. The other quantities are unchecked. No measured shift was compared for Ca. No measured shift was compared for Ra.", "limits": "There is no silicon channel, gate metal or fixed charge, and the layer was put at the interface by hand. The potentials have no explicit long-range electrostatics. PET-MAD's energies favour large dipoles more than r²SCAN's do, so it probably exaggerates differences between layers. The slab's free faces can set its gap. The melt's height is fixed by an assumed volume for each oxide, which the added thickness mostly repeats.", "note": "This is one small glass. Its step scatters from glass to glass by 0.6 to 1.2 V, depending on the layer, so only the mean of many is a prediction. A state's shares are as the DFT code divides it among the atoms, and another division would give other shares.", "zero_of_the_shifts": "The blank only adds HfO₂ to HfO₂, which should shift nothing, yet its vacuum step lies 0.26 ± 0.05 V from that of the stack with no layer, for an unknown cause. So the zero of these shifts is unsure by about that much, and those from the blank were mostly more negative than the measured ones.", "threshold_shift_of_all_cells_V": {"mean": -1.107, "standard_error": 0.083, "cells": 127, "mean_from_the_stack_with_no_layer": -0.846}, "r2SCAN": {"vacuum_step_hafnia_less_silica_eV": 0.054, "slab_gap_eV": 3.729, "highest_filled_state_shares": {"Si": 0.0, "O": 0.93, "Hf": 0.01, "Ca": 0.06, "Ra": 0.0}, "lowest_empty_state_shares": {"Si": 0.25, "O": 0.68, "Hf": 0.01, "Ca": 0.05, "Ra": 0.01}, "threshold_shift_V": -1.594, "largest_force_left_eV_per_angstrom": 0.114, "dopants": {"Ca": {"effective_coordination_number": 4.55, "oxygen_bond_angstrom": 2.31, "share_of_its_oxygens_on_Si": 0.67, "share_of_its_oxygens_on_Hf": 0.46}, "Ra": {"effective_coordination_number": 6.56, "oxygen_bond_angstrom": 2.84, "share_of_its_oxygens_on_Si": 0.57, "share_of_its_oxygens_on_Hf": 0.57}}, "Si_O_Si_bridges": 42, "oxygens_on_one_Si": 12, "O_O_bonds": 0}, "structure_from_the_learned_potentials": {"cell_angstrom": [10.5, 10.5, 30.0], "elements": "Si O Si O O O O Si Si Si O Si Si O O O O O Si O O O Si Si O O Si O O Si Si O Si O O O O O Si O O Si O O O O O Si Si O O O O Si Si O O O O O O Si Si O O O O Si O Si O O O Hf Hf O Hf Hf O Hf Hf O O O O O O O O O Hf Hf Hf O O O O O O O Hf Hf Hf Hf O O O O Hf O O O Hf O O Hf O O O O O Hf O O O O O Hf O O O O Hf O Hf Hf Hf Hf O O O O O Hf O Ca O O O Ca O Ra Ca Ca Ra O Ca O Ca O", "tags": "1111100100001101100111010101011000010011100001010010110000011100101110112221112112112111112221111212111212121111121222121121221211121111121112211111111111111111", "positions_angstrom": [[4.163, 8.331, 10.922], [9.99, 8.298, 12.288], [4.543, 6.034, 12.584], [3.402, 0.803, 12.141], [7.552, 0.869, 10.395], [4.228, 0.771, 6.39], [3.615, 0.023, 8.744], [0.116, 5.045, 9.983], [8.544, 1.323, 6.506], [1.654, 8.799, 7.01], [7.317, 7.693, 6.487], [6.32, 3.353, 6.542], [7.697, 5.209, 9.992], [6.956, 3.792, 10.369], [10.498, 6.438, 8.931], [7.82, 6.284, 11.148], [9.131, 4.507, 9.6], [3.289, 8.769, 6.841], [4.272, 9.977, 7.359], [4.508, 7.324, 9.634], [0.696, 0.14, 12.551], [8.108, 2.34, 12.827], [1.027, 1.058, 6.221], [5.738, 3.177, 9.505], [3.034, 5.487, 8.407], [4.91, 2.018, 10.295], [7.544, 6.204, 7.129], [2.022, 4.593, 15.559], [8.376, 9.32, 8.37], [4.793, 0.708, 11.286], [7.957, 2.981, 14.378], [3.107, 3.1, 7.516], [0.102, 6.146, 7.351], [7.594, 2.522, 5.957], [7.888, 10.376, 6.09], [8.689, 4.416, 14.266], [9.104, 5.886, 6.822], [1.35, 9.315, 8.552], [1.792, 1.206, 11.918], [9.694, 10.083, 10.33], [0.302, 5.698, 11.391], [2.081, 4.222, 8.051], [1.308, 1.248, 7.827], [0.946, 4.78, 7.044], [2.177, 1.953, 5.443], [1.572, 2.59, 12.636], [8.712, 1.345, 8.15], [7.537, 1.054, 12.067], [7.343, 9.203, 7.09], [6.665, 4.953, 6.549], [5.954, 0.935, 12.418], [1.139, 9.95, 5.963], [5.024, 9.719, 10.718], [4.06, 5.764, 9.629], [8.544, 0.18, 9.274], [5.803, 9.532, 7.482], [6.145, 2.661, 8.02], [0.892, 7.412, 6.702], [7.179, 6.339, 8.708], [8.462, 10.336, 12.616], [1.227, 3.975, 9.434], [9.892, 9.862, 12.01], [2.012, 0.276, 8.938], [4.918, 3.121, 5.705], [3.774, 5.437, 11.223], [10.025, 1.533, 5.861], [1.667, 0.999, 10.31], [2.678, 6.027, 15.2], [5.042, 4.58, 9.193], [3.613, 2.255, 6.216], [2.614, 8.512, 11.148], [3.944, 6.338, 16.196], [2.096, 9.675, 22.708], [9.102, 8.004, 23.839], [0.363, 5.567, 22.23], [0.429, 6.355, 20.313], [9.059, 2.599, 21.522], [9.028, 2.301, 17.48], [9.112, 4.578, 22.736], [3.84, 5.634, 18.211], [5.564, 7.874, 20.102], [7.353, 6.759, 23.966], [2.326, 7.106, 18.271], [7.386, 1.085, 21.425], [5.6, 1.612, 23.413], [3.912, 6.332, 20.232], [8.477, 9.154, 18.438], [7.294, 3.851, 17.136], [2.225, 4.489, 18.667], [2.15, 9.801, 18.83], [3.843, 0.276, 23.246], [7.344, 0.276, 23.257], [5.6, 8.012, 23.832], [7.323, 8.857, 20.606], [3.848, 3.629, 21.225], [0.25, 3.475, 17.369], [3.98, 1.41, 17.691], [3.855, 9.198, 24.549], [0.204, 8.971, 20.135], [9.103, 1.608, 23.429], [0.509, 0.454, 19.454], [2.363, 2.81, 17.278], [3.862, 0.307, 19.43], [3.863, 5.571, 22.229], [5.58, 4.324, 19.037], [2.102, 1.612, 23.411], [7.386, 6.291, 20.341], [2.091, 7.105, 22.032], [7.396, 5.228, 18.597], [2.051, 1.835, 19.488], [9.223, 6.364, 18.395], [3.742, 1.086, 21.378], [2.12, 2.661, 21.578], [5.613, 4.584, 22.726], [5.629, 1.681, 19.717], [0.342, 0.274, 23.256], [5.593, 7.104, 22.026], [3.852, 6.757, 23.969], [6.417, 2.943, 14.84], [0.348, 9.194, 24.557], [4.198, 3.819, 16.944], [7.334, 0.154, 19.489], [7.342, 9.197, 24.557], [8.887, 3.87, 19.149], [2.112, 4.582, 22.727], [0.353, 6.753, 23.975], [7.34, 3.613, 21.262], [7.368, 5.568, 22.228], [0.367, 3.748, 20.906], [2.028, 1.92, 15.616], [10.441, 0.796, 17.576], [5.602, 9.677, 22.697], [5.664, 2.648, 17.864], [3.845, 8.92, 20.48], [0.18, 4.819, 18.953], [9.024, 7.794, 19.961], [5.594, 2.678, 21.628], [2.099, 8.007, 23.837], [3.293, 5.831, 13.639], [7.23, 1.229, 17.686], [0.4, 1.208, 21.439], [9.106, 7.101, 22.031], [9.096, 9.671, 22.711], [2.104, 7.928, 20.028], [9.096, 1.381, 19.643], [9.255, 7.721, 10.225], [7.348, 7.075, 15.457], [4.835, 7.597, 12.247], [5.836, 6.835, 18.284], [1.511, 7.178, 12.518], [1.615, 7.208, 14.907], [0.479, 8.888, 16.447], [0.417, 3.252, 14.575], [8.042, 6.371, 13.392], [3.964, 2.799, 14.025], [8.954, 2.135, 15.429], [6.091, 5.247, 15.486], [5.574, 9.657, 18.829], [6.727, 8.476, 16.927], [5.799, 5.317, 13.219]]}, "structure_after_r2SCAN": {"cell_angstrom": [10.5, 10.5, 30.0], "elements": "Si O Si O O O O Si Si Si O Si Si O O O O O Si O O O Si Si O O Si O O Si Si O Si O O O O O Si O O Si O O O O O Si Si O O O O Si Si O O O O O O Si Si O O O O Si O Si O O O Hf Hf O Hf Hf O Hf Hf O O O O O O O O O Hf Hf Hf O O O O O O O Hf Hf Hf Hf O O O O Hf O O O Hf O O Hf O O O O O Hf O O O O O Hf O O O O Hf O Hf Hf Hf Hf O O O O O Hf O Ca O O O Ca O Ra Ca Ca Ra O Ca O Ca O", "tags": "1111100100001101100111010101011000010011100001010010110000011100101110112221112112112111112221111212111212121111121222121121221211121111121112211111111111111111", "positions_angstrom": [[4.308, 8.386, 10.766], [9.97, 8.335, 12.213], [4.702, 6.148, 12.426], [3.444, 0.794, 12.085], [7.585, 0.904, 10.397], [4.228, 0.771, 6.39], [3.615, 0.023, 8.744], [0.127, 5.059, 10.01], [8.544, 1.323, 6.506], [1.654, 8.799, 7.01], [7.317, 7.693, 6.487], [6.32, 3.353, 6.542], [7.712, 5.249, 10.014], [6.911, 3.871, 10.393], [10.498, 6.438, 8.931], [7.865, 6.359, 11.124], [9.136, 4.515, 9.646], [3.289, 8.769, 6.841], [4.272, 9.977, 7.359], [4.575, 7.394, 9.445], [0.773, 0.121, 12.504], [8.029, 2.443, 12.818], [1.027, 1.058, 6.221], [5.74, 3.237, 9.48], [3.034, 5.487, 8.407], [4.92, 2.094, 10.3], [7.544, 6.204, 7.129], [2.279, 4.805, 15.323], [8.376, 9.32, 8.37], [4.836, 0.738, 11.244], [8.049, 3.091, 14.381], [3.107, 3.1, 7.516], [0.102, 6.146, 7.351], [7.594, 2.522, 5.957], [7.888, 10.376, 6.09], [8.571, 4.594, 14.16], [9.104, 5.886, 6.822], [1.35, 9.315, 8.552], [1.848, 1.225, 11.884], [9.711, 10.108, 10.304], [0.336, 5.738, 11.406], [2.081, 4.222, 8.051], [1.308, 1.248, 7.827], [0.946, 4.78, 7.044], [2.177, 1.953, 5.443], [1.61, 2.642, 12.504], [8.712, 1.345, 8.15], [7.559, 1.12, 12.07], [7.343, 9.203, 7.09], [6.665, 4.953, 6.549], [5.978, 0.932, 12.402], [1.139, 9.95, 5.963], [5.134, 9.798, 10.585], [4.161, 5.823, 9.5], [8.544, 0.18, 9.274], [5.803, 9.532, 7.482], [6.145, 2.661, 8.02], [0.892, 7.412, 6.702], [7.179, 6.339, 8.708], [8.536, 10.443, 12.626], [1.224, 3.989, 9.431], [9.924, 9.912, 11.982], [2.012, 0.276, 8.938], [4.918, 3.121, 5.705], [3.968, 5.482, 11.084], [10.025, 1.533, 5.861], [1.663, 1.02, 10.283], [2.861, 6.264, 14.985], [5.114, 4.634, 8.999], [3.613, 2.255, 6.216], [2.769, 8.546, 11.055], [4.163, 6.626, 15.905], [2.482, 10.045, 22.391], [9.488, 8.374, 23.521], [0.749, 5.937, 21.913], [0.796, 6.723, 20.007], [9.44, 3.003, 21.208], [9.395, 2.63, 17.323], [9.498, 4.948, 22.418], [4.191, 5.941, 17.91], [5.956, 8.225, 19.773], [7.739, 7.129, 23.649], [2.673, 7.474, 17.996], [7.738, 1.456, 21.115], [5.987, 1.982, 23.095], [4.311, 6.682, 19.912], [8.848, 9.482, 18.133], [7.817, 4.172, 16.875], [2.584, 4.84, 18.361], [2.553, 10.172, 18.583], [4.23, 0.646, 22.928], [7.731, 0.646, 22.94], [5.986, 8.382, 23.514], [7.708, 9.215, 20.311], [4.239, 4.008, 20.9], [0.575, 3.816, 17.092], [4.368, 1.708, 17.342], [4.241, 9.568, 24.231], [0.58, 9.328, 19.806], [9.489, 1.978, 23.111], [0.92, 0.818, 19.186], [2.705, 3.11, 17.006], [4.284, 0.676, 19.116], [4.249, 5.94, 21.911], [5.945, 4.69, 18.542], [2.488, 1.982, 23.093], [7.778, 6.635, 20.013], [2.478, 7.475, 21.714], [7.772, 5.606, 18.252], [2.458, 2.212, 19.177], [9.627, 6.726, 18.048], [4.151, 1.462, 21.065], [2.516, 3.04, 21.27], [5.999, 4.954, 22.408], [6.019, 2.062, 19.352], [0.728, 0.644, 22.938], [5.98, 7.474, 21.709], [4.239, 7.127, 23.652], [6.561, 2.922, 15.059], [0.734, 9.564, 24.24], [4.503, 4.13, 16.59], [7.694, 0.512, 19.206], [7.728, 9.567, 24.24], [9.268, 4.262, 18.942], [2.498, 4.952, 22.41], [0.739, 7.123, 23.658], [7.709, 3.982, 20.963], [7.754, 5.938, 21.911], [0.769, 4.116, 20.608], [2.302, 2.163, 15.399], [10.847, 1.154, 17.342], [5.988, 10.047, 22.379], [6.053, 2.948, 17.358], [4.259, 9.286, 20.185], [0.542, 5.196, 18.641], [9.404, 8.148, 19.636], [5.975, 3.023, 21.3], [2.485, 8.377, 23.52], [3.39, 6.127, 13.396], [7.628, 1.512, 17.394], [0.794, 1.585, 21.135], [9.492, 7.471, 21.713], [9.482, 10.041, 22.394], [2.5, 8.312, 19.74], [9.471, 1.756, 19.364], [9.234, 7.78, 10.146], [7.573, 7.347, 15.189], [5.109, 7.662, 12.009], [6.236, 7.219, 17.956], [1.571, 7.326, 12.436], [1.719, 7.379, 14.746], [0.91, 9.147, 16.424], [0.646, 3.426, 14.453], [8.436, 6.604, 13.304], [4.18, 3.037, 13.755], [9.235, 2.337, 15.242], [6.355, 5.526, 15.275], [5.969, 10.009, 18.518], [7.129, 8.892, 16.603], [5.859, 5.328, 13.11]]}, "run_times": ["melt and quench of 2 cells with the learned potential PET-MAD, 64 runs (160 atoms): 3,443 to 6,582 s each on 4 vCPUs (AMD EPYC, Intel Xeon).", "r²SCAN relaxation, 127 runs (160 atoms): 231 to 2,718 s each on 16 vCPUs (AMD EPYC, Intel Xeon).", "HSE06 single point, 4 runs (160 atoms): 812 to 946 s each on 16 vCPUs (Intel Xeon)."]}